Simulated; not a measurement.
{"formula": "Bi2ScInO6", "space_group": "R3", "property": "infrared spectrum", "method": {"name": "r²SCAN, from the harmonic vibrations at Γ and the Born charges", "program": "dft", "known_error": "In our tests of r²SCAN on 200 measured infrared and Raman lines of 41 crystals, half of the frequencies were within 1.6% and nine in ten within 7%, soft ones worst, but no intensity was compared with a measurement."}, "notes": ["By symmetry, the optical modes are 9A + 9E, seen in both Raman and infrared spectra.", "Only a few kinds of bond are examined in naming a mode's motion, so it may also stretch others.", "The lines are at their harmonic, transverse frequencies. Stability away from Γ wasn't calculated. Intensities are areas, averaged over directions and for a mole of the formula as it's written. A relative one has the largest as 100. Brackets give the direction of the field that is absorbed. Only the main shares of the kinetic energy are given.", "r²SCAN can greatly overstate the polar distortion of a salt of Pb or Bi, and the frequencies and the static permittivity may then be well off.", "The values leave out spin–orbit coupling.", "The remaining notes are on the crystal's structure and ground state.", "With spin–orbit coupling a gap in r²SCAN is usually too narrow, so it needn't be nearer the real one than the gap without."], "values": {"infrared_active_lines": 18, "strongest_line_cm-1": 222, "its_intensity_km_per_mol": 2456, "total_intensity_km_per_mol": 10530, "highest_polar_longitudinal_frequency_cm-1": 645, "lines": [{"frequency_cm-1": 76, "symmetry": "E (⊥ c)", "relative_intensity": 14, "raman_active": true, "kinetic_energy": "Bi 86%"}, {"frequency_cm-1": 109, "symmetry": "A (∥ c)", "relative_intensity": 0, "raman_active": true, "kinetic_energy": "Bi 82%"}, {"frequency_cm-1": 136, "symmetry": "E (⊥ c)", "relative_intensity": 36, "raman_active": true, "kinetic_energy": "Bi 43%, In 29%, O 22%"}, {"frequency_cm-1": 150, "symmetry": "A (∥ c)", "relative_intensity": 16, "raman_active": true, "kinetic_energy": "Bi 35%, O 30%, In 26%"}, {"frequency_cm-1": 215, "symmetry": "A (∥ c)", "relative_intensity": 33, "raman_active": true, "kinetic_energy": "O 66%, In 28%"}, {"frequency_cm-1": 222, "symmetry": "E (⊥ c)", "relative_intensity": 100, "raman_active": true, "kinetic_energy": "O 51%, In 39%"}, {"frequency_cm-1": 260, "symmetry": "E (⊥ c)", "relative_intensity": 6, "raman_active": true, "kinetic_energy": "O 91%"}, {"frequency_cm-1": 265, "symmetry": "A (∥ c)", "relative_intensity": 0, "raman_active": true, "kinetic_energy": "O 84%"}, {"frequency_cm-1": 280, "symmetry": "A (∥ c)", "relative_intensity": 11, "raman_active": true, "kinetic_energy": "O 60%, Sc 21%"}, {"frequency_cm-1": 292, "symmetry": "E (⊥ c)", "relative_intensity": 63, "raman_active": true, "kinetic_energy": "Sc 48%, O 48%"}, {"frequency_cm-1": 328, "symmetry": "E (⊥ c)", "relative_intensity": 7, "raman_active": true, "kinetic_energy": "O 85%"}, {"frequency_cm-1": 329, "symmetry": "A (∥ c)", "relative_intensity": 62, "raman_active": true, "kinetic_energy": "O 51%, Sc 47%"}, {"frequency_cm-1": 367, "symmetry": "E (⊥ c)", "relative_intensity": 14, "raman_active": true, "kinetic_energy": "O 99%"}, {"frequency_cm-1": 442, "symmetry": "E (⊥ c)", "relative_intensity": 24, "raman_active": true, "kinetic_energy": "O 89%", "motion": "stretches Sc–O and In–O"}, {"frequency_cm-1": 473, "symmetry": "A (∥ c)", "relative_intensity": 0, "raman_active": true, "kinetic_energy": "O 98%"}, {"frequency_cm-1": 512, "symmetry": "E (⊥ c)", "relative_intensity": 37, "raman_active": true, "kinetic_energy": "O 95%", "motion": "stretches In–O and Sc–O"}, {"frequency_cm-1": 531, "symmetry": "A (∥ c)", "relative_intensity": 6, "raman_active": true, "kinetic_energy": "O 96%", "motion": "stretches In–O and Sc–O"}, {"frequency_cm-1": 645, "symmetry": "A (∥ c)", "relative_intensity": 0, "raman_active": true, "kinetic_energy": "O 100%", "motion": "stretches In–O and Sc–O"}]}, "structure": {"cell": {"a": 5.806, "c": 14.532}, "sites": [["Bi", "3a", 0, 0, 0], ["Bi", "3a", 0, 0, 0.4999], ["Sc", "3a", 0, 0, 0.2148], ["In", "3a", 0, 0, 0.7156], ["O", "9b", 0.0962, 0.3575, 0.2755], ["O", "9b", 0.0968, 0.7286, 0.777]], "relaxed_in": "r²SCAN", "starting_structure": "a calculated one from the Alexandria database"}, "ground_state": {"method": "r²SCAN", "program": "dft", "energy_above_hull_meV_per_atom": 31, "magnetic_order": "none"}, "notes_on_the_results": {"notes": ["The Born charges, as means over directions and each element's atoms, are 4.47 for Bi, 3.84 for Sc, 3.49 for In and −2.71 for O. A line's dipole needn't follow from the mean Born charges, since their principal values run from −3.51 to −1.65 for O.", "The remaining notes are on the crystal's structure and ground state.", "Without spin–orbit coupling, a wide gap in r²SCAN of an oxide of Bi is typically within about 10% of the measured edge of absorption."]}, "run_times": {"this_property": ["r²SCAN DFPT Γ-point phonons, permittivity and Born charges with their ground state (10 atoms, 4×4×4 k-mesh, further k-points of its own for the field's response): 53 s on 16 vCPUs (Intel Xeon)."]}}